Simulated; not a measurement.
{"subject": "InP with B on 3.12% of the In sites (6.1×10²⁰ cm⁻³)", "series": ["Dopants on 3.12% of the In sites of InP (6.1×10²⁰ cm⁻³)", "B on In in InP"], "host": {"name": "InP", "space_group": "F-43m", "conventional_vectors_ang": {"a": [5.886, 0.0, 0.0], "b": [0.0, 5.886, 0.0], "c": [0.0, 0.0, 5.886]}, "about": "Its lattice was relaxed beforehand in our DFT code, with r²SCAN+rVV10.", "conduction_edge_at": "Γ", "valence_edge_at": "Γ"}, "cell": {"about": "One neutral dopant in a periodic cell with the undoped lattice, so the dopants form an ordered array, all of them substitutional, with no pairs, clusters or compensating defects. It doesn't show whether so much can be dissolved, or how much of it would be active in a real sample. In particular, one neutral dopant can't form a negative DX centre by taking another's electron.", "formula": "In31P32B", "nearest_dopants_apart_ang": 11.8, "vectors_ang": [[11.771, 0.0, 0.0], [0.0, 11.771, 0.0], [0.0, 0.0, 11.771]]}, "structure": {"method": "r²SCAN in VASP 6.6.1 (our patched build), on a k-mesh of 3×3×3, through Γ, with our own optimiser. PBEsol first relaxed 6 starts with no symmetry in a cell of 64 atoms: the dopant on its site, with its neighbours moved out or in, with a bond broken in either of two ways, and shaken. r²SCAN then relaxed the lowest few there, each with the symmetry that it nearly had, and the best once more with no symmetry and a bond stretched. A form with less symmetry is taken only if it's lower by about 0.03 eV. In r²SCAN, a dopant whose valence differs from the replaced atom's began with a moment, and unless one is given lost it, or was lower without it. A hybrid's own relaxation, which wasn't run, might trap a carrier that this leaves free.", "site": "In site, beside 4 P", "point_group": "-43m", "keeps_the_site's_symmetry": true, "dopant's_move_ang": 0.0, "bonds_ang": ["P 2.094", "P 2.094", "P 2.094", "P 2.094"], "the_replaced_atom's_bonds_ang": ["P 2.549", "P 2.549", "P 2.549", "P 2.549"], "atoms_near_the_dopant_ang": ["B 0.000 0.000 0.000", "P 1.209 1.209 1.209", "P 1.209 -1.209 -1.209", "P -1.209 1.209 -1.209", "P -1.209 -1.209 1.209", "In -0.010 2.849 2.849", "In 0.010 2.849 -2.849", "In 0.010 -2.849 2.849", "In -0.010 -2.849 -2.849", "In 2.849 -0.010 2.849", "In 2.849 0.010 -2.849", "In 2.849 2.849 -0.010", "In 2.849 -2.849 0.010", "In -2.849 0.010 2.849", "In -2.849 -0.010 -2.849", "In -2.849 2.849 0.010", "In -2.849 -2.849 -0.010"]}, "lattice_strain": {"method": "r²SCAN in VASP 6.6.1 (our patched build): the doped cell's stress, less the undoped cell's and corrected for the plane waves' cutoff and the forces left on its atoms, over the host's stiffness. This is the strain that would free the cell, to first order, averaged over the dopant's orientations. It includes the free carriers' own effect. The bands below are at the undoped lattice, and the gap's further change is the undoped host's under this strain, in r²SCAN.", "known_error": "Against measured lattices, for 17 dopants in Si, Ge, diamond, GaAs, GaSb and two oxides, the median error in the strain over the dopants' density was 0.25 Å³, or 9%, with every sign right, which passed our check. In those oxides, Nb's in SrTiO₃ was 1% too large, and Sn's in In₂O₃ 37% too small. It has no layered host.", "mean_linear_strain_percent": -0.715, "linear_strain_over_the_dopants'_density_ang3": -11.66, "gap's_further_change_eV": 0.125}, "bands": {"method": "Each method is a self-consistent run in VASP 6.6.1 (our patched build) on the structure above, with a Gaussian smearing of 0.08 eV and no spin–orbit coupling. Our own script unfolds its orbitals by projecting them on the host's Bloch states. A doped cell's band edge is where most of the weight of the host's edge state has gone, so the dopant's own states may lie in the gap beyond it. Where the dopant splits degenerate states, an edge or valley is the mean of those that fold onto one k-point of the cell. Changes are from the same cell with no dopant, and an edge's own shift is against the mean potential at the cores of the host's atoms beyond the dopant's neighbours. A share on an atom is that of the weight within all the atoms' spheres. Carriers count as free where over half of their orbital (or 35%, if that gives a whole number of them) lies on the host's few states nearest the edge, or nearly all on its nearest dozen, and the edge itself holds some. Two filled orbitals that share one such state evenly count as one. The plane waves reach 330 eV, with the PAW files B_GW, In_d_GW and P_GW. The array folds host states near the conduction edge onto each other, and the dopant's self-consistent potential mixes them. The scattering potential is the root-mean-square matrix element between those that first become nearly level, about 0.90 eV from the edge and 0.93 Å⁻¹ apart, times the cell's volume. Where a second band is nearly level at the same wavevector, the mean includes the element with it too, which may be zero by symmetry. In the Born approximation the rate of scattering between them goes as its square. It isn't a mobility, and says nothing of scattering between other states. It's left out where the dopant mixes them strongly with further levels.", "known_error": "For 11 isovalent dopants in tetrahedral hosts and In₂O₃, HSE06's change of gap, with the lattice free, always had the measured sign, and a median error of 0.02 eV, or 18% (15 to 34% in the meta-GGAs). It missed our check on the differences between one host's dopants. In our tests on F in ZnO and Al in Si, a cutoff of 620 eV with finer grids moved the meta-GGAs' change of gap, Fermi level and mass by at most 1%. For Al in 54 atoms of Si, a finer k-mesh moved HSE06's by 3%, 1% and under 1%. The array's shape matters. For 147 dopants in two shapes of cell, scaled to one concentration, r²SCAN's change of gap differed by a median of 0.012 eV (28% of it), and for one in ten by over 0.04 eV, or more than its own size. ", "HSE06, a screened hybrid": {"k_mesh": "2×2×2, shifted off Γ", "spin": "It was run without spin.", "outcome": "It gives no free carriers.", "undoped_gap_eV": 1.393, "gap_change_eV": -0.152, "conduction_edge": {"shift_eV": -0.151, "weight_kept_percent": 89, "on_the_dopant_percent": 2.5, "split_between": [{"shift_eV": -0.151, "weight_percent": 89}, {"shift_eV": 0.619, "weight_percent": 9}]}, "valence_edge": {"shift_eV": 0.001, "weight_kept_percent": 95, "on_the_dopant_percent": 0.3}, "gap_between_the_cell's_filled_and_empty_bands_at_the_k_points_run_eV": 1.242, "conduction_band_at_the_level_that_one_electron_for_each_dopant_would_reach": {"slope_over_the_undoped_band's": 0.91, "at_each_pair_of_k_points": [0.9, 0.96, 0.89, 0.89], "with_only_the_seven_nearest_put_down_to_the_array": 0.9, "with_the_array's_own_slowing": 0.83, "weight_kept_percent": 89, "on_the_dopant_percent": 2.2, "mostly_in_its_shell": "p", "on_the_replaced_atom_when_undoped_percent": 1.8}, "scattering_potential_for_electrons_eV_ang3": 250.0}, "r²SCAN, a meta-GGA": {"k_mesh": "6×6×6, shifted off Γ", "spin": "It was run without spin.", "outcome": "It gives no free carriers.", "gap_change_eV": -0.159, "conduction_edge": {"shift_eV": -0.162, "weight_kept_percent": 87, "on_the_dopant_percent": 2.7, "split_between": [{"shift_eV": -0.162, "weight_percent": 87}, {"shift_eV": 0.552, "weight_percent": 11}]}, "valence_edge": {"shift_eV": -0.002, "weight_kept_percent": 95, "on_the_dopant_percent": 0.3}, "gap_between_the_cell's_filled_and_empty_bands_at_the_k_points_run_eV": 0.917, "conduction_band_at_the_level_that_one_electron_for_each_dopant_would_reach": {"slope_over_the_undoped_band's": 0.88, "at_each_pair_of_k_points": [0.87, 0.91, 0.86, 0.89], "with_only_the_seven_nearest_put_down_to_the_array": 0.88, "with_the_array's_own_slowing": 0.8, "weight_kept_percent": 88, "on_the_dopant_percent": 2.3, "mostly_in_its_shell": "p", "on_the_replaced_atom_when_undoped_percent": 1.9}, "scattering_potential_for_electrons_eV_ang3": 250.0}, "TASK, a meta-GGA made for band gaps": {"k_mesh": "6×6×6, shifted off Γ", "spin": "It was run without spin.", "outcome": "It gives no free carriers.", "gap_change_eV": -0.227, "conduction_edge": {"shift_eV": -0.226, "weight_kept_percent": 79, "on_the_dopant_percent": 3.9, "split_between": [{"shift_eV": -0.226, "weight_percent": 79}, {"shift_eV": 0.39, "weight_percent": 18}]}, "valence_edge": {"shift_eV": 0.001, "weight_kept_percent": 95, "on_the_dopant_percent": 0.3}, "gap_between_the_cell's_filled_and_empty_bands_at_the_k_points_run_eV": 1.588, "conduction_band_at_the_level_that_one_electron_for_each_dopant_would_reach": {"slope_over_the_undoped_band's": 0.86, "at_each_pair_of_k_points": [0.82, 0.83, 0.81, 0.94], "with_only_the_seven_nearest_put_down_to_the_array": 0.85, "with_the_array's_own_slowing": 0.72, "weight_kept_percent": 87, "on_the_dopant_percent": 2.9, "mostly_in_its_shell": "s", "on_the_replaced_atom_when_undoped_percent": 1.7}, "scattering_potential_for_electrons_eV_ang3": 280.0}, "LAK, a meta-GGA made for gaps and bonding": {"k_mesh": "6×6×6, shifted off Γ", "spin": "It was run without spin.", "outcome": "It gives no free carriers.", "gap_change_eV": -0.206, "conduction_edge": {"shift_eV": -0.201, "weight_kept_percent": 82, "on_the_dopant_percent": 3.3, "split_between": [{"shift_eV": -0.201, "weight_percent": 81}, {"shift_eV": 0.466, "weight_percent": 16}]}, "valence_edge": {"shift_eV": 0.005, "weight_kept_percent": 95, "on_the_dopant_percent": 0.3}, "gap_between_the_cell's_filled_and_empty_bands_at_the_k_points_run_eV": 1.392, "scattering_potential_for_electrons_eV_ang3": 290.0}, "agreement": "The methods agree on the number of free carriers. At the undoped lattice the gap narrows in HSE06, r²SCAN, TASK and LAK."}, "run_times": ["PBEsol relaxation of a doped cell in VASP, 6 runs (64 atoms): 220 to 603 s each on 8 vCPUs (AMD EPYC, Intel Xeon).", "r²SCAN relaxation of a doped cell in VASP (64 atoms): 810 s on 16 vCPUs (AMD EPYC).", "r²SCAN relaxation of a doped cell in VASP (64 atoms): 2,204 s on 32 vCPUs (AMD EPYC).", "r²SCAN stress of the doped cell in VASP (64 atoms): 983 s on 32 vCPUs (AMD EPYC).", "r²SCAN stress of the undoped cell in VASP (64 atoms): 1,333 s on 32 vCPUs (AMD EPYC).", "r²SCAN bands of the doped cell in VASP (64 atoms): 1,204 s on 32 vCPUs (Intel Xeon).", "r²SCAN bands of the undoped cell in VASP (64 atoms): 1,110 s on 32 vCPUs (AMD EPYC).", "TASK bands of the doped cell in VASP (64 atoms): 1,558 s on 32 vCPUs (AMD EPYC).", "TASK bands of the undoped cell in VASP (64 atoms): 1,050 s on 32 vCPUs (AMD EPYC).", "LAK bands of the doped cell in VASP (64 atoms): 1,147 s on 32 vCPUs (AMD EPYC).", "LAK bands of the undoped cell in VASP (64 atoms): 1,338 s on 32 vCPUs (AMD EPYC).", "HSE06 bands of the doped cell in VASP (64 atoms): 6,017 s on 32 vCPUs (AMD EPYC).", "HSE06 bands of the undoped cell in VASP (64 atoms): 7,605 s on 32 vCPUs (AMD EPYC)."]}